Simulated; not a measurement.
{"formula": "Ag2VO2(AsO4)", "space_group": "P-1", "property": "Seebeck coefficient against doping and temperature", "of": {"carriers": "electrons"}, "method": {"name": "Boltzmann equation at a constant relaxation time, on r²SCAN's bands with spin–orbit coupling", "program": "The DFT code and BoltzTraP2 26.3.1", "known_error": "In our only tests with gaps over 1 eV in r²SCAN, on three oxides and TiCoSb, whose gaps reach 2.2 eV, it fell short of all 14 measured coefficients, typically by a third."}, "notes": ["BoltzTraP2 interpolated the bands from 334 k-points that symmetry leaves distinct, and misses further points near the edges by about 1 meV.", "Each mass is that of one parabolic band with as many electrons and the same conductivity or Seebeck coefficient.", "The values without an axis are for grains of all orientations side by side. In so low a symmetry the axes are the conductivity's principal ones, which are found anew at each doping and temperature.", "While one sign of carrier conducts, the coefficient depends on how the relaxation time changes with energy, and not on its length. The second set of values has scattering in proportion to the density of states, which in doped crystals missed measurements by more, nearly always falling short, and sometimes had the wrong sign.", "The highest power factor is sought among the dopings of 10¹⁷ to 10²¹ per cm³ that give the coefficient the carriers' own sign, and leave the Fermi level within 0.5 eV of the gap.", "Doping only moves the Fermi level in the static crystal's bands, which is crude at 10²¹ per cm³. Phonon drag and polarons are left out, and whether the crystal can be so doped or so heated isn't calculated.", "The remaining notes are on the crystal's structure and ground state.", "r²SCAN puts Cu's and Ag's filled d levels too high, so such a compound's gap is typically 0.8 to 1.5 eV too narrow, and can close."], "caution": "Some of these results are doubtful; see the notes after them.", "structure": {"cell": {"a": 6.424, "b": 6.376, "c": 7.098, "alpha": 92.69, "beta": 115.85, "gamma": 89.47}, "sites": [["Ag", "2i", 0.1098, 0.3851, 0.2106], ["Ag", "2i", 0.3136, 0.5956, 0.6514], ["V", "2i", 0.1196, 0.08, 0.7296], ["As", "2i", 0.3461, 0.8504, 0.1906], ["O", "2i", 0.0022, 0.7952, 0.4999], ["O", "2i", 0.1653, 0.9966, 0.2579], ["O", "2i", 0.2103, 0.2685, 0.9083], ["O", "2i", 0.2259, 0.8114, 0.926], ["O", "2i", 0.3963, 0.6191, 0.3075], ["O", "2i", 0.4075, 0.0053, 0.7201]], "relaxed_in": "r²SCAN", "starting_structure": "a calculated one from the Materials Project"}, "values": {"net_doping_per_cm3": [1e+18, 1e+19, 1e+20, 1e+21], "seebeck_coefficient_microvolt_per_K": {"300 K": [-711, -512, -314, -114], "600 K": [-755, -556, -358, -155], "900 K": [-776, -579, -380, -178]}, "seebeck_coefficient_with_scattering_by_density_of_states_microvolt_per_K": {"300 K": [-715, -517, -321, -134], "600 K": [-773, -575, -376, -174], "900 K": [-787, -589, -390, -184]}, "seebeck_coefficient_by_axis_microvolt_per_K": {"best conducting": {"300 K": [-714, -516, -317, -118], "600 K": [-759, -560, -362, -159], "900 K": [-780, -582, -383, -180]}, "second": {"300 K": [-691, -492, -294, -92], "600 K": [-728, -529, -330, -123], "900 K": [-743, -549, -350, -145]}, "third": {"300 K": [-706, -507, -308, -103], "600 K": [-746, -548, -349, -147], "900 K": [-774, -586, -388, -193]}}, "conductivity_over_relaxation_time_1e18_per_ohm_m_s": {"300 K": [0.0099, 0.099, 0.98, 9.5], "600 K": [0.0092, 0.092, 0.92, 8.9], "900 K": [0.0086, 0.086, 0.86, 8.3]}, "conductivity_over_relaxation_time_by_axis_1e18_per_ohm_m_s": {"best conducting": {"300 K": [0.024, 0.24, 2.4, 24], "600 K": [0.023, 0.23, 2.3, 23], "900 K": [0.022, 0.22, 2.2, 21]}, "second": {"300 K": [0.004, 0.04, 0.39, 3.3], "600 K": [0.0031, 0.031, 0.3, 2.6], "900 K": [0.0025, 0.025, 0.25, 2.2]}, "third": {"300 K": [0.0015, 0.015, 0.15, 1.4], "600 K": [0.0013, 0.013, 0.13, 1.2], "900 K": [0.0012, 0.012, 0.12, 1.1]}}, "undoped_seebeck_coefficient_microvolt_per_K": {"900 K": -554}, "undoped_seebeck_coefficient_with_scattering_by_density_of_states_microvolt_per_K": {"900 K": -845}, "undoped_seebeck_coefficient_by_axis_microvolt_per_K": {"best conducting": {"900 K": -820}, "second": {"900 K": 67}, "third": {"900 K": 346}}, "undoped_conductivity_over_relaxation_time_1e18_per_ohm_m_s": {"900 K": 0.00052}, "undoped_conductivity_over_relaxation_time_by_axis_1e18_per_ohm_m_s": {"best conducting": {"900 K": 0.0011}, "second": {"900 K": 0.00023}, "third": {"900 K": 0.00018}}, "undoped_carriers_of_each_sign_per_cm3": {"900 K": 4.6e+16}, "fermi_level_above_the_conduction_band_bottom_eV": {"300 K": [-0.16, -0.1, -0.04, 0.05], "600 K": [-0.35, -0.24, -0.11, 0.03], "900 K": [-0.56, -0.39, -0.21, 0.0]}, "conductivity_mass_in_electron_masses": {"300 K": [2.8, 2.9, 2.9, 3.0], "600 K": [3.0, 3.1, 3.1, 3.2], "900 K": [3.3, 3.3, 3.3, 3.4]}, "seebeck_mass_in_electron_masses": {"300 K": [5.4, 5.4, 5.3, 4.2], "600 K": [3.8, 3.8, 3.7, 3.2], "900 K": [3.0, 3.0, 3.0, 2.6]}, "highest_power_factor_over_relaxation_time_1e10_W_per_m_K2_s": {"300 K": 15, "600 K": 22, "900 K": 26}, "doping_at_that_power_factor_per_cm3": {"300 K": 5e+20, "600 K": 7e+20, "900 K": 9e+20}, "seebeck_coefficient_at_that_power_factor_microvolt_per_K": {"300 K": -177, "600 K": -182, "900 K": -188}, "gap_of_these_bands_eV": 1.67}, "ground_state": {"method": "r²SCAN", "program": "dft", "energy_above_hull_meV_per_atom": 1, "magnetic_order": "none"}, "notes_on_the_results": {"notes": ["The bands have a gap of 1.67 eV, against a gap of 1.70 eV without spin–orbit coupling.", "Within 0.3 eV of their bottom, the conduction bands have minima at the zone-boundary point k = (0.5, −0.5, 0) (one valley) and at the zone-boundary point k = (0.5, 0.5, −0.5) (one valley, 0.26 eV higher). Here k is in the reciprocal axes of the conventional cell. Valleys with a barrier of under 15 meV between them count as one.", "The undoped values hang on the gap, and the coefficient above all on the assumption that electrons and holes have the same relaxation time. At 900 K they hold only for a perfect crystal, since a real one's defects can outnumber so few carriers. At 900 K the coefficient can be tens of μV/K off, since the sums count no state over 18 kT from the Fermi level. At 300 and 600 K the gap is too wide for the sums to give them.", "The remaining notes are on the crystal's structure and ground state.", "The crystal's relaxation moved far from the starting structure."]}, "run_times": {"this_property": ["r²SCAN+SOC single point with band energies, 3 runs (20 atoms, 36 k-points): from 46 s (bands at 76 k-points) to 67 s (bands at 149 k-points) on 16 vCPUs (AMD EPYC), summing to 2.8 min.", "BoltzTraP2, band interpolation and Boltzmann transport (20 atoms, 16 bands, 334 irreducible k-points): 4 s on 4 vCPUs (AMD EPYC).", "BoltzTraP2, band interpolation and search for valleys (20 atoms, 16 bands, 334 irreducible k-points): 2 s on 4 vCPUs (AMD EPYC).", "Together these used 45 vCPU-minutes."]}}